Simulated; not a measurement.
{"material": "amorphous SiO₂/largely crystalline HfO₂ with an oxide layer of 75% Li and 25% Dy", "family": "dipole layers between amorphous silica and largely crystalline hafnia", "design": {"dopant": "Li", "codopant": "Dy", "share": 25}, "added_cations_1e14_per_cm2": {"Dy": 1.81, "Li": 5.44}, "method": "Learned potentials made this structure. NEP89 quenched the two films, and PET-MAD relaxed them, and then, with every mass set to 25 u, melted the middle of the stack at 5000 K, held it at 3200 K for 4.5 ps, cooled it to 1400 K in 9 ps and then to 100 K, and relaxed it. r²SCAN in our DFT code at 500 eV (PAW, Γ point, dipole correction) then relaxed it for up to 12 steps, towards 0.12 eV/Å. Atoms tagged 0 stayed where the potentials put them, and those tagged 2 moved as one body. The undoped stacks' and crystalline oxides' values were calculated beforehand in our DFT code, with the same PAW files. A threshold shift is the vacuum step of a blank, which is the same stack with a layer of HfO₂, less this stack's. The learned potential is poor for open 4f shells, so it melted Y in place of Dy, and only the DFT relaxation tells the two apart. There Dy is trivalent, with its 4f electrons held in the core, so their levels are left out of the gap.", "check_against_measurements": "This method missed its check: for six elements, differences between mean shifts were 0.32 V off, where 0.25 was allowed and predicting no change gives 0.44. That supports a large change's direction, and not its size. The other quantities are unchecked. Measured with Dy alone, in other stacks: about −0.25 V from a 1 nm cap, of which an unknown share reached the interface (Van Elshocht et al., Journal of Vacuum Science and Technology B 27, 209, 2009). No measured shift was compared for Li.", "limits": "There is no silicon channel, gate metal or fixed charge, and the layer was put at the interface by hand. The potentials have no explicit long-range electrostatics. PET-MAD's energies favour large dipoles more than r²SCAN's do, so it probably exaggerates differences between layers. The slab's free faces can set its gap. The melt's height is fixed by an assumed volume for each oxide, which the added thickness mostly repeats.", "note": "This is one small glass. Its step scatters from glass to glass by 0.6 to 1.2 V, depending on the layer, so only the mean of many is a prediction. A state's shares are as our DFT code divides it among the atoms, and another division would give other shares.", "caution": "Some of these results are doubtful; see the notes after them.", "zero_of_the_shifts": "The blank only adds HfO₂ to HfO₂, which should shift nothing, yet its vacuum step lies 0.26 ± 0.05 V from that of the stack with no layer, for an unknown cause. So the zero of these shifts is unsure by about that much, and those from the blank were mostly more negative than the measured ones.", "threshold_shift_of_all_cells_V": {"mean": -0.707, "standard_error": 0.075, "cells": 128, "mean_from_the_stack_with_no_layer": -0.443}, "r2SCAN": {"vacuum_step_hafnia_less_silica_eV": -1.336, "slab_gap_eV": 4.129, "highest_filled_state_shares": {"O": 0.94, "Si": 0.04, "Hf": 0.0, "Dy": 0.0, "Li": 0.01}, "lowest_empty_state_shares": {"O": 0.4, "Si": 0.0, "Hf": 0.6, "Dy": 0.0, "Li": 0.0}, "threshold_shift_V": -0.015, "largest_force_left_eV_per_angstrom": 0.161, "dopants": {"Dy": {"effective_coordination_number": 4.88, "oxygen_bond_angstrom": 2.23, "share_of_its_oxygens_on_Si": 0.9, "share_of_its_oxygens_on_Hf": 0.2}, "Li": {"effective_coordination_number": 3.05, "oxygen_bond_angstrom": 1.997, "share_of_its_oxygens_on_Si": 0.6, "share_of_its_oxygens_on_Hf": 0.65}}, "Si_O_Si_bridges": 39, "oxygens_on_one_Si": 18, "O_O_bonds": 0}, "structure_from_the_learned_potentials": {"cell_angstrom": [10.5, 10.5, 28.0], "elements": "O O O O Si O O Si O Si O Si O O O O O Si Si O O Si Si Si O Si O O O Si O O O Si Si O O O Si O Si O O Si O Si O O Si O O O O O Si O O O O O O Si O Si Si O O O Si O O Si O O Hf O O O O O Hf O Hf Hf O O O Hf Hf O Hf Hf O O Hf Hf O O O O O O O O O Hf O O Hf Hf O O O O O O O Hf O O O Hf Hf Hf O Hf Hf O O O Hf O O O Hf O O O Hf O Hf O Hf O Dy O O O Li Li O Li O O Li Li Li Dy", "tags": "11101010110011101010101001111111010100000111000000000001100111001111000111221212221211212222211111112212122121221211212111211122221221122111212211111111111111", "positions_angstrom": [[1.214, 3.259, 12.4], [8.951, 6.012, 9.429], [10.214, 5.145, 13.587], [5.884, 2.443, 5.681], [0.756, 1.862, 11.726], [0.564, 1.267, 5.596], [6.115, 8.757, 16.56], [8.22, 1.629, 8.481], [5.813, 1.206, 9.971], [3.733, 5.882, 13.175], [4.979, 0.571, 7.446], [3.121, 4.092, 7.864], [5.826, 2.829, 16.749], [1.972, 9.694, 9.906], [9.252, 7.184, 11.902], [8.508, 2.124, 5.441], [7.363, 0.391, 12.099], [9.2, 8.319, 6.058], [1.598, 8.267, 9.221], [8.0, 7.351, 5.452], [5.167, 9.248, 9.296], [5.835, 0.018, 8.699], [9.945, 6.52, 10.589], [1.862, 1.843, 8.958], [3.276, 1.653, 5.812], [3.997, 6.492, 9.277], [8.248, 1.966, 10.077], [3.474, 4.905, 9.2], [0.374, 5.277, 10.993], [0.865, 4.839, 12.482], [6.383, 2.88, 11.912], [0.204, 7.857, 9.971], [7.012, 6.582, 7.729], [5.362, 3.308, 13.169], [3.934, 6.487, 6.351], [2.673, 7.249, 9.839], [9.583, 1.3, 7.678], [5.411, 6.386, 5.656], [4.66, 1.943, 6.631], [0.157, 7.94, 5.409], [6.974, 6.236, 6.128], [9.905, 1.32, 12.346], [3.195, 1.513, 9.886], [6.976, 1.595, 11.075], [1.915, 0.639, 7.867], [9.534, 1.0, 6.074], [1.792, 3.168, 7.996], [2.84, 7.321, 5.492], [8.152, 7.243, 8.689], [7.395, 0.229, 8.293], [2.162, 9.77, 5.606], [4.149, 7.168, 7.792], [7.429, 4.682, 5.81], [3.195, 5.057, 6.576], [1.643, 8.293, 5.989], [4.056, 9.971, 11.702], [5.273, 6.545, 10.171], [9.048, 9.944, 5.807], [7.467, 2.858, 7.723], [6.196, 4.02, 14.396], [4.38, 4.482, 12.644], [2.923, 0.127, 10.816], [4.41, 3.12, 7.72], [1.981, 0.748, 6.221], [6.483, 4.166, 15.992], [0.693, 1.948, 10.079], [7.676, 8.23, 9.876], [1.96, 0.768, 12.018], [7.337, 3.072, 6.115], [9.196, 7.953, 7.661], [1.437, 8.235, 7.586], [5.874, 9.957, 15.432], [4.062, 3.219, 18.865], [0.627, 8.865, 18.844], [2.385, 0.367, 22.163], [0.632, 6.765, 22.587], [7.191, 0.437, 15.28], [2.388, 9.613, 20.579], [2.066, 5.926, 17.688], [5.886, 9.621, 20.575], [9.384, 0.368, 22.161], [5.885, 7.094, 20.776], [9.256, 9.644, 18.407], [5.885, 0.37, 22.16], [7.862, 2.998, 18.706], [0.624, 3.289, 19.004], [5.885, 1.844, 20.77], [7.983, 1.734, 16.823], [7.636, 8.207, 21.059], [7.636, 4.325, 22.532], [5.884, 5.62, 22.164], [0.636, 2.953, 21.061], [4.136, 4.324, 22.536], [0.038, 3.708, 16.624], [7.678, 7.167, 16.912], [0.825, 1.81, 16.358], [4.58, 7.134, 12.698], [9.115, 8.645, 16.738], [6.204, 5.552, 16.764], [8.058, 3.775, 16.216], [0.635, 4.323, 22.532], [9.386, 7.089, 20.766], [7.56, 8.327, 18.881], [7.638, 6.767, 22.586], [4.356, 0.383, 18.642], [7.636, 2.957, 21.058], [2.385, 7.086, 20.773], [5.372, 9.326, 14.065], [4.134, 8.205, 21.063], [2.268, 6.894, 16.01], [7.635, 9.575, 22.534], [0.634, 9.573, 22.53], [3.692, 6.131, 14.824], [2.385, 1.836, 20.772], [1.567, 0.741, 14.918], [4.158, 8.343, 18.945], [4.133, 6.766, 22.591], [9.386, 4.191, 18.229], [9.386, 1.839, 20.772], [4.626, 0.389, 15.931], [8.882, 6.019, 17.917], [2.295, 4.152, 18.402], [4.134, 2.956, 21.061], [8.719, 0.479, 13.695], [0.648, 7.368, 15.038], [2.518, 9.543, 18.426], [2.384, 5.616, 22.165], [5.884, 4.372, 20.577], [4.134, 1.516, 22.587], [4.136, 9.574, 22.536], [4.051, 1.817, 17.292], [7.634, 1.518, 22.585], [9.382, 9.617, 20.576], [2.596, 3.084, 16.671], [5.807, 9.504, 18.536], [9.386, 4.366, 20.575], [0.635, 1.514, 22.59], [2.64, 8.678, 16.606], [9.525, 7.124, 13.907], [2.156, 5.764, 12.778], [9.385, 5.619, 22.158], [2.092, 0.836, 17.665], [0.636, 8.202, 21.058], [2.387, 4.365, 20.58], [5.704, 8.35, 11.184], [4.523, 2.036, 13.604], [7.929, 6.817, 14.952], [9.451, 9.212, 13.864], [9.093, 8.959, 10.834], [5.277, 7.46, 14.421], [9.784, 0.924, 17.541], [0.143, 9.18, 15.521], [7.333, 0.312, 18.101], [9.381, 1.715, 15.169], [9.534, 3.885, 14.994], [4.73, 2.812, 9.808], [5.937, 3.992, 18.685], [3.46, 0.262, 13.848]]}, "structure_after_r2SCAN": {"cell_angstrom": [10.5, 10.5, 28.0], "elements": "O O O O Si O O Si O Si O Si O O O O O Si Si O O Si Si Si O Si O O O Si O O O Si Si O O O Si O Si O O Si O Si O O Si O O O O O Si O O O O O O Si O Si Si O O O Si O O Si O O Hf O O O O O Hf O Hf Hf O O O Hf Hf O Hf Hf O O Hf Hf O O O O O O O O O Hf O O Hf Hf O O O O O O O Hf O O O Hf Hf Hf O Hf Hf O O O Hf O O O Hf O O O Hf O Hf O Hf O Dy O O O Li Li O Li O O Li Li Li Dy", "tags": "11101010110011101010101001111111010100000111000000000001100111001111000111221212221211212222211111112212122121221211212111211122221221122111212211111111111111", "positions_angstrom": [[1.504, 3.258, 12.287], [8.977, 5.985, 9.377], [10.584, 5.112, 13.522], [5.884, 2.443, 5.681], [0.897, 1.874, 11.719], [0.564, 1.267, 5.596], [6.577, 8.48, 16.386], [8.22, 1.629, 8.481], [5.866, 1.177, 10.014], [3.997, 5.673, 13.075], [4.979, 0.571, 7.446], [3.121, 4.092, 7.864], [6.297, 2.46, 16.641], [1.966, 9.684, 9.899], [9.31, 6.998, 11.895], [8.508, 2.124, 5.441], [7.603, 0.181, 11.936], [9.2, 8.319, 6.058], [1.59, 8.26, 9.216], [8.0, 7.351, 5.452], [5.215, 9.225, 9.289], [5.835, 0.018, 8.699], [9.996, 6.443, 10.532], [1.862, 1.843, 8.958], [3.276, 1.653, 5.812], [3.988, 6.496, 9.276], [8.324, 1.957, 10.057], [3.467, 4.911, 9.194], [0.501, 5.237, 10.882], [1.148, 4.838, 12.321], [6.654, 2.686, 12.021], [0.206, 7.829, 9.97], [7.012, 6.582, 7.729], [5.547, 3.142, 13.157], [3.934, 6.487, 6.351], [2.67, 7.251, 9.83], [9.583, 1.3, 7.678], [5.411, 6.386, 5.656], [4.66, 1.943, 6.631], [0.157, 7.94, 5.409], [6.974, 6.236, 6.128], [10.018, 1.498, 12.398], [3.218, 1.484, 9.868], [7.121, 1.464, 11.058], [1.915, 0.639, 7.867], [9.534, 1.0, 6.074], [1.792, 3.168, 7.996], [2.84, 7.321, 5.492], [8.152, 7.243, 8.689], [7.395, 0.229, 8.293], [2.162, 9.77, 5.606], [4.149, 7.168, 7.792], [7.429, 4.682, 5.81], [3.195, 5.057, 6.576], [1.643, 8.293, 5.989], [4.099, 9.865, 11.628], [5.257, 6.544, 10.176], [9.048, 9.944, 5.807], [7.467, 2.858, 7.723], [6.29, 3.926, 14.377], [4.584, 4.256, 12.492], [2.952, 0.087, 10.79], [4.41, 3.12, 7.72], [1.981, 0.748, 6.221], [6.881, 3.813, 15.877], [0.719, 1.933, 10.086], [7.707, 8.187, 9.911], [2.039, 0.721, 12.02], [7.337, 3.072, 6.115], [9.196, 7.953, 7.661], [1.437, 8.235, 7.586], [6.31, 9.669, 15.26], [4.624, 2.907, 18.713], [1.189, 8.457, 18.668], [2.967, -0.002, 21.997], [1.214, 6.397, 22.422], [7.578, 0.215, 15.181], [2.97, 9.245, 20.413], [2.349, 5.576, 17.535], [6.468, 9.252, 20.41], [9.966, -0.001, 21.995], [6.467, 6.725, 20.61], [9.815, 9.24, 18.206], [6.467, 0.002, 21.994], [8.473, 2.708, 18.503], [1.237, 2.941, 18.832], [6.467, 1.475, 20.604], [8.547, 1.442, 16.72], [8.218, 7.839, 20.893], [8.218, 3.956, 22.366], [6.466, 5.251, 21.998], [1.218, 2.584, 20.895], [4.718, 3.956, 22.37], [0.368, 3.27, 16.492], [8.104, 6.825, 16.818], [1.301, 1.433, 16.308], [4.953, 6.902, 12.773], [9.53, 8.276, 16.54], [6.703, 5.137, 16.806], [8.424, 3.36, 15.792], [1.217, 3.954, 22.367], [9.968, 6.72, 20.601], [8.082, 7.943, 18.721], [8.22, 6.399, 22.42], [4.905, 0.047, 18.496], [8.218, 2.589, 20.893], [2.967, 6.717, 20.607], [5.913, 9.108, 13.826], [4.716, 7.837, 20.897], [2.513, 6.626, 15.868], [8.217, 9.207, 22.368], [1.216, 9.204, 22.364], [3.781, 5.68, 14.714], [2.967, 1.468, 20.606], [1.995, 0.302, 14.862], [4.74, 7.982, 18.792], [4.715, 6.397, 22.425], [9.996, 3.914, 18.16], [9.968, 1.47, 20.606], [5.036, 0.053, 15.765], [9.437, 5.682, 17.645], [2.87, 3.87, 18.266], [4.716, 2.588, 20.895], [8.96, 0.319, 13.579], [1.041, 7.346, 14.792], [3.077, 9.159, 18.256], [2.966, 5.248, 21.999], [6.466, 4.003, 20.412], [4.716, 1.148, 22.421], [4.718, 9.206, 22.37], [4.54, 1.482, 17.168], [8.216, 1.149, 22.419], [9.964, 9.248, 20.41], [3.047, 2.741, 16.576], [6.36, 9.2, 18.378], [9.968, 3.997, 20.409], [1.217, 1.146, 22.425], [3.224, 8.304, 16.457], [9.795, 7.034, 13.842], [2.476, 5.736, 12.471], [9.967, 5.25, 21.993], [2.627, 0.462, 17.555], [1.218, 7.834, 20.892], [2.969, 3.996, 20.414], [5.806, 8.312, 11.2], [4.723, 1.869, 13.623], [8.15, 6.613, 14.811], [9.794, 9.101, 13.528], [9.087, 8.873, 10.971], [6.134, 7.111, 14.227], [10.344, 0.549, 17.504], [0.84, 9.254, 14.808], [7.899, -0.038, 17.963], [9.903, 1.216, 15.13], [10.003, 3.675, 14.82], [4.747, 2.782, 9.831], [6.413, 3.84, 18.51], [3.836, 0.004, 13.77]]}, "notes_on_the_results": {"known_limit": "Where our DFT code holds a lanthanide's 4f shell in the core, it uses pslibrary's PAW files with an added f projector. That projector was set by agreement with VASP, so a repeat in VASP isn't wholly independent. "}, "run_times": ["melt and quench of 2 cells with the learned potential PET-MAD, 64 runs (158 atoms): 2,567 to 4,824 s each on 4 vCPUs (AMD EPYC, Intel Xeon).", "r²SCAN relaxation in our DFT code, 128 runs (158 atoms): 110 to 700 s each on 16 vCPUs (AMD EPYC, Intel Xeon).", "HSE06 single point in our DFT code, 4 runs (158 atoms): 462 to 659 s each on 16 vCPUs (AMD EPYC)."]}